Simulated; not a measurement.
{"title": "The residual resistivity of Cu (fcc) with C between the sites, 12.0 for each 100 of all its sites", "composition, at.%": {"Cu": 89.3, "C": 10.7}, "the perfect crystal": "Cu (fcc), Fm-3m (225)", "series": ["The residual resistivity of Cu (fcc) with C between the sites", "The residual resistivity of Cu (fcc) with defects, about 12 for each 100 of all the crystal's sites", "The residual resistivity of conductors with C between the sites, about 12 for each 100 of all the crystal's sites"], "method": "The Kubo–Greenwood formula, summed by our own script on the levels and velocities of plane-wave PAW DFT in VASP 6.6.1, in r²SCAN, PBEsol and LDA, all on structures that PBEsol relaxed at 520 eV on 2×2×2 k-points. Each method has one self-consistent run on each cell, on 8 other inequivalent k-points, at 400 eV, with a Gaussian smearing of 0.1 eV and the PBE PAW datasets C and Cu. The runs have no spin, and no moments were tried. A periodic cell conducts perfectly by itself, so each one's conductivity, as a mean over directions, was summed with an added scattering rate η of 0.1 to 0.5 eV (a Lorentzian's half width), and fitted to 1/(ρ + aη) + cη. The result is the cells' mean ρ, and the extrapolation is our own. The atoms are at rest, so it leaves out phonons, as well as grain boundaries, surfaces, spin–orbit coupling and localisation beyond the cell.", "structures found by": "Three supercells of different shapes each had 208 Cu sites. In each, 25 C atoms were put at random, but at least 2.45 Å apart, on images of one place. That place is the lowest that the learned potential PET-MAD found for a lone one, by relaxing it from 3 holes and points between neighbours. Each cell was shaken and relaxed on PET-MAD, and PBEsol then relaxed its atoms and its cell. The disorder is frozen in, and wasn't annealed. We didn't calculate whether the crystal would hold so much, or would hold it in this form, so a real film may instead have other defects, clusters or a second phase.", "our tests": "We compared about 680 of our results with about 3 defects for each 100 sites, in PBEsol, with the dilute limit by another method and program, which they needn't match exactly. In hosts with ample carriers, about 530 defects with no spin gave a median of 0.99 times that limit, with four fifths between 0.78 and 1.22 times, and all between 0.3 and 2.5. Another 70 weak scatterers, whose limit is under 5 µΩ·cm, gave 0.8 to 2.3 times, and 34 that were run with spin 0.2 to 1.9. In semimetals and other hosts with few carriers, 46 gave 0.1 to 3.3 times. That leaves out the cases that we call unresolved and ten whose guests lay in another place, and no larger amount was compared. The functionals share these errors, so their spread is no bound on them.", "lab check": "This method narrowly passed its lab check on crystals. r²SCAN (or PBEsol, for three with moments) was off by a factor of 1.32 on average, where our limit for passing is 1.35, against the measured residual resistivities of 21 crystals with 2 to 26% of vacancies or solutes. It gave 0.6 to 1.3 times the measured value, but 3.5 times for one nitride whose perfect crystal is unstable. It put in the right order all ten pairs that differ only in amount, and whose measured values differ by over 20%. None had interstitials or exchanged atoms, and none was of NiAl, TiN, Ru, Mo, Rh or Ir.", "results": {"r²SCAN": {"the residual resistivity, in µΩ·cm": 98.4, "the same from each cell alone, µΩ·cm": [93.2, 99.6, 102], "the same from η of 0.2 to 0.6 eV, µΩ·cm": 98.7, "the same for the perfect crystal, which should give zero, µΩ·cm": 0.0, "states at the Fermi level, per eV and atom": 0.3, "the perfect crystal's states there": 0.29}, "PBEsol": {"the residual resistivity, in µΩ·cm": 95.9, "the same from each cell alone, µΩ·cm": [91.0, 96.2, 100], "the same from η of 0.2 to 0.6 eV, µΩ·cm": 96.3, "the same for the perfect crystal, which should give zero, µΩ·cm": 0.0, "states at the Fermi level, per eV and atom": 0.32, "the perfect crystal's states there": 0.31}, "LDA": {"the residual resistivity, in µΩ·cm": 96.1, "the same from each cell alone, µΩ·cm": [91.3, 96.7, 100], "the same from η of 0.2 to 0.6 eV, µΩ·cm": 96.5, "the same for the perfect crystal, which should give zero, µΩ·cm": 0.0, "states at the Fermi level, per eV and atom": 0.32, "the perfect crystal's states there": 0.31}}, "the methods' range, as % of their mean": 3, "the resistivity over the number of defects for each 100 of all the sites, µΩ·cm": {"r²SCAN": 8.2, "PBEsol": 8.0, "LDA": 8.0}, "each element's rough share of the states at the Fermi level within the atoms' spheres, in r²SCAN, %": {"Cu": 90, "C": 10}, "the relaxed cells, in PBEsol": {"density, g/cm³": 8.71, "the perfect crystal's density, g/cm³": 9.32, "swelling over the perfect crystal with as many sites, % by volume (unsure by 0.5 points or more)": 9.5, "a guest's mean number of host atoms within 1.25 times its distance from the second nearest": {"Cu": 6.0}, "the largest principal strain of any cell against the perfect crystal, at equal volumes, % (unsure by up to 2 points)": 0.4, "rms move of the atoms from their sites, Å": 0.12, "shortest and typical distance from an atom of the first element to the nearest of the second, Å": {"C–C": [2.5, 2.87], "C–Cu": [1.86, 1.89], "Cu–Cu": [2.42, 2.49]}}, "the first cell": {"vectors, Å": [[3.662, -9.143, 9.233], [3.66, -7.31, -11.073], [12.853, 5.501, 0.001]], "atoms, Å": [["C", 12.84, -7.28, -0.01], ["C", 14.66, -0.01, -5.38], ["C", 12.8, 3.75, -0.01], ["C", 14.49, -5.38, 3.46], ["C", 12.8, -10.94, -3.7], ["C", 7.33, -5.53, -3.69], ["C", 7.3, -5.49, 0.09], ["C", 9.29, -10.94, 3.73], ["C", 3.7, -5.49, -7.39], ["C", 16.3, -9.05, 1.8], ["C", 14.65, -3.45, 5.71], ["C", 5.52, -10.9, 3.7], ["C", 9.1, 1.93, -1.68], ["C", 12.86, -0.06, 0.07], ["C", 12.68, -1.81, -5.53], ["C", 11.08, -1.97, -3.6], ["C", 11.01, -7.38, -5.57], ["C", 5.59, -9.19, -5.61], ["C", 16.63, -3.41, 3.57], ["C", 14.67, -3.82, -5.48], ["C", 5.54, -9.15, -1.82], ["C", 14.86, -7.31, 5.54], ["C", 8.94, -0.02, -3.7], ["C", 7.44, -5.54, -7.47], ["C", 18.38, -9.17, -0.15], ["Cu", 16.51, -3.68, -9.16], ["Cu", 16.5, -5.51, -7.37], ["Cu", 16.47, -7.31, -5.55], ["Cu", 14.71, -10.87, -3.68], ["Cu", 16.53, -9.12, -3.71], ["Cu", 18.37, -7.27, -3.72], ["Cu", 14.66, -12.81, -1.82], ["Cu", 16.45, -10.95, -1.85], ["Cu", 18.38, -9.03, -2.02], ["Cu", 10.98, -5.5, -9.25], ["Cu", 12.77, -3.68, -9.22], ["Cu", 14.65, -1.94, -9.26], ["Cu", 5.54, -1.91, 3.65], ["Cu", 11.0, -7.36, -7.5], ["Cu", 12.8, -5.53, -7.45], ["Cu", 14.65, -3.7, -7.44], ["Cu", 9.21, -11.01, -5.55], ["Cu", 10.98, -9.28, -5.57], ["Cu", 12.91, -7.37, -5.58], ["Cu", 14.64, -5.68, -5.56], ["Cu", 16.55, -3.68, -5.53], ["Cu", 9.19, -12.78, -3.7], ["Cu", 10.9, -10.99, -3.67], ["Cu", 12.8, -9.03, -3.69], ["Cu", 14.69, -7.34, -3.69], ["Cu", 16.49, -5.53, -3.69], ["Cu", 9.23, -14.58, -1.92], ["Cu", 11.0, -12.8, -1.86], ["Cu", 12.81, -11.0, -1.78], ["Cu", 14.65, -9.12, -1.9], ["Cu", 16.51, -7.3, -1.92], ["Cu", 14.6, -11.0, -0.07], ["Cu", 16.41, -9.16, -0.15], ["Cu", 18.38, -7.22, -0.07], ["Cu", 5.56, -7.33, -9.27], ["Cu", 7.33, -5.45, -9.38], ["Cu", 9.17, -3.67, -9.27], ["Cu", 5.54, -9.23, -7.51], ["Cu", 7.37, -7.47, -7.43], ["Cu", 9.31, -5.52, -7.44], ["Cu", 10.94, -3.69, -7.44], ["Cu", 12.68, -1.89, -7.49], ["Cu", 14.62, 0.03, -7.4], ["Cu", 5.52, -11.12, -5.55], ["Cu", 7.48, -9.26, -5.57], ["Cu", 9.1, -7.39, -5.56], ["Cu", 10.98, -5.48, -5.57], ["Cu", 12.73, -3.76, -5.59], ["Cu", 14.73, -1.9, -5.42], ["Cu", 7.42, -11.0, -3.69], ["Cu", 9.2, -9.18, -3.68], ["Cu", 11.01, -7.3, -3.63], ["Cu", 12.85, -5.53, -3.68], ["Cu", 14.69, -3.71, -3.55], ["Cu", 7.4, -12.76, -1.91], ["Cu", 9.19, -10.99, -1.85], ["Cu", 10.95, -9.14, -1.85], ["Cu", 12.83, -7.29, -1.92], ["Cu", 14.69, -5.49, -1.85], ["Cu", 16.47, -3.64, -1.81], ["Cu", 7.48, -14.57, -0.12], ["Cu", 9.21, -12.73, -0.06], ["Cu", 10.99, -10.97, -0.04], ["Cu", 12.76, -9.21, -0.07], ["Cu", 14.75, -7.29, -0.13], ["Cu", 16.57, -5.44, -0.09], ["Cu", 12.78, -10.98, 1.74], ["Cu", 14.42, -9.11, 1.77], ["Cu", 16.49, -7.15, 1.71], ["Cu", 3.72, -7.42, -7.42], ["Cu", 5.56, -5.5, -7.43], ["Cu", 7.36, -3.6, -7.44], ["Cu", 5.54, -7.27, -5.5], ["Cu", 7.36, -5.52, -5.57], ["Cu", 9.15, -3.74, -5.56], ["Cu", 10.74, -1.91, -5.59], ["Cu", 12.68, 0.16, -5.45], ["Cu", 5.54, -9.19, -3.71], ["Cu", 7.38, -7.45, -3.68], ["Cu", 9.24, -5.55, -3.66], ["Cu", 10.98, -3.85, -3.66], ["Cu", 12.99, -1.8, -3.56], ["Cu", 14.82, 0.04, -3.48], ["Cu", 5.53, -11.07, -1.91], ["Cu", 7.47, -9.18, -1.85], ["Cu", 9.2, -7.34, -1.84], ["Cu", 11.0, -5.5, -1.82], ["Cu", 12.83, -3.7, -1.83], ["Cu", 14.73, -1.83, -1.77], ["Cu", 7.37, -10.95, -0.03], ["Cu", 9.19, -9.16, -0.01], ["Cu", 10.91, -7.31, -0.01], ["Cu", 12.77, -5.36, -0.02], ["Cu", 14.67, -3.64, -0.07], ["Cu", 7.41, -12.7, 1.78], ["Cu", 9.23, -10.93, 1.78], ["Cu", 10.97, -9.12, 1.81], ["Cu", 12.69, -7.25, 1.9], ["Cu", 14.66, -5.46, 1.58], ["Cu", 16.48, -3.59, 1.67], ["Cu", 12.72, -9.08, 3.61], ["Cu", 14.57, -7.3, 3.58], ["Cu", 16.45, -5.43, 3.56], ["Cu", 3.77, -5.51, -5.42], ["Cu", 5.53, -3.72, -5.5], ["Cu", 7.51, -1.87, -5.58], ["Cu", 3.69, -7.32, -3.59], ["Cu", 5.41, -5.46, -3.6], ["Cu", 7.3, -3.6, -3.62], ["Cu", 9.09, -1.94, -3.58], ["Cu", 10.96, -0.05, -3.58], ["Cu", 13.07, 1.88, -3.55], ["Cu", 5.49, -7.23, -1.8], ["Cu", 7.31, -5.48, -1.8], ["Cu", 9.16, -3.67, -1.76], ["Cu", 11.0, -1.89, -1.67], ["Cu", 12.92, 0.01, -1.84], ["Cu", 5.56, -9.11, 0.08], ["Cu", 7.4, -7.41, 0.03], ["Cu", 9.23, -5.47, 0.02], ["Cu", 10.97, -3.67, 0.06], ["Cu", 12.83, -1.97, 0.06], ["Cu", 14.79, 0.02, 0.03], ["Cu", 5.55, -10.96, 1.75], ["Cu", 7.38, -9.11, 1.84], ["Cu", 9.18, -7.3, 1.85], ["Cu", 10.92, -5.44, 1.86], ["Cu", 12.83, -3.64, 1.87], ["Cu", 14.69, -1.77, 1.81], ["Cu", 7.4, -10.94, 3.69], ["Cu", 9.13, -9.01, 3.67], ["Cu", 10.9, -7.25, 3.71], ["Cu", 12.61, -5.42, 3.69], ["Cu", 14.65, -3.43, 3.68], ["Cu", 12.76, -7.2, 5.54], ["Cu", 14.68, -5.39, 5.54], ["Cu", 3.77, -8.99, 5.56], ["Cu", 1.82, -3.63, -5.48], ["Cu", 3.69, -3.63, -3.59], ["Cu", 5.44, -1.86, -3.56], ["Cu", 7.07, -0.03, -3.68], ["Cu", 3.69, -5.45, -1.75], ["Cu", 5.46, -3.62, -1.77], ["Cu", 7.27, -1.83, -1.76], ["Cu", 9.07, -0.05, -1.71], ["Cu", 11.07, 1.9, -1.74], ["Cu", 12.96, 3.76, -1.92], ["Cu", 3.68, -7.29, 0.01], ["Cu", 5.39, -5.46, 0.06], ["Cu", 7.31, -3.56, 0.04], ["Cu", 9.14, -1.85, 0.07], ["Cu", 10.93, -0.04, 0.07], ["Cu", 12.86, 1.84, 0.04], ["Cu", 5.54, -7.28, 1.87], ["Cu", 7.36, -5.47, 1.98], ["Cu", 9.16, -3.63, 1.87], ["Cu", 10.98, -1.85, 1.87], ["Cu", 12.84, 0.01, 1.98], ["Cu", 5.69, -8.94, 3.75], ["Cu", 7.42, -7.21, 3.73], ["Cu", 9.19, -5.45, 3.71], ["Cu", 10.95, -3.6, 3.67], ["Cu", 12.79, -1.78, 3.68], ["Cu", 14.68, 0.06, 3.66], ["Cu", 5.62, -10.9, 5.64], ["Cu", 7.41, -9.08, 5.61], ["Cu", 9.12, -7.26, 5.57], ["Cu", 10.93, -5.42, 5.55], ["Cu", 12.72, -3.58, 5.51], ["Cu", 14.69, -1.57, 5.52], ["Cu", 10.86, -7.33, 7.41], ["Cu", 12.77, -5.32, 7.4], ["Cu", 14.72, -3.67, 7.57], ["Cu", 1.93, -3.6, -1.74], ["Cu", 3.69, -1.8, -1.76], ["Cu", 5.46, 0.01, -1.77], ["Cu", 3.7, -3.63, 0.05], ["Cu", 5.49, -1.81, 0.03], ["Cu", 7.27, -0.03, 0.08], ["Cu", 9.15, 1.76, 0.19], ["Cu", 10.88, 3.63, 0.07], ["Cu", 3.68, -5.44, 1.84], ["Cu", 5.52, -3.65, 1.87], ["Cu", 7.32, -1.83, 1.84], ["Cu", 9.16, -0.06, 1.87], ["Cu", 10.98, 1.8, 1.91], ["Cu", 3.73, -7.04, 3.7], ["Cu", 5.57, -5.43, 3.71], ["Cu", 7.37, -3.67, 3.68], ["Cu", 9.16, -1.85, 3.64], ["Cu", 10.99, -0.03, 3.67], ["Cu", 5.61, -7.22, 5.59], ["Cu", 7.37, -5.44, 5.53], ["Cu", 9.19, -3.62, 5.45], ["Cu", 11.01, -1.79, 5.51], ["Cu", 5.59, -9.08, 7.38], ["Cu", 7.37, -7.29, 7.4], ["Cu", 9.16, -5.55, 7.4], ["Cu", 1.91, -1.8, 0.05], ["Cu", 3.69, 0.01, 0.0], ["Cu", 5.51, 1.82, 0.0], ["Cu", 1.86, -3.67, 1.84], ["Cu", 3.71, -1.87, 1.82], ["Cu", 5.49, -0.03, 1.82], ["Cu", 3.72, -3.71, 3.65], ["Cu", 3.75, -5.43, 5.56], ["Cu", 3.73, -7.24, 7.36], ["Cu", 7.42, -16.31, -1.87]]}, "run_times": ["relaxations with the learned potential PET-MAD, and not DFT, 5 runs (59 to 233 atoms): 27 to 69 s each on 4 vCPUs (AMD EPYC).", "PBEsol relaxation, in VASP, 4 runs (208 to 233 atoms): 1,709 to 12,005 s each on 32 vCPUs (AMD EPYC).", "r²SCAN single point with optical matrix elements, in VASP, 6 runs (208 to 233 atoms): 2,361 to 6,067 s each on 32 vCPUs (AMD EPYC).", "PBEsol single point with optical matrix elements, in VASP, 6 runs (208 to 233 atoms): 2,373 to 8,774 s each on 32 vCPUs (AMD EPYC).", "LDA single point with optical matrix elements, in VASP, 6 runs (208 to 233 atoms): 1,741 to 4,714 s each on 32 vCPUs (AMD EPYC)."]}